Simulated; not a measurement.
{"material": "amorphous Si oxynitride with 45% N", "nominal_atomic_percent": {"N": 27.91, "O": 34.11, "Si": 37.98}, "how_its_cells_were_made": "The learned potential PET-MAD-S 1.6 cooled 6 melts of about 100 atoms (starting temperature 3900 to 4100 K) at 85 to 89 K/ps, with its pressure corrected to DFT's, to 45% of their starting temperature, and then to 300 K in a few ps. VASP, in r²SCAN+rVV10 without spin, then relaxed each glass's atoms and volume at 0 K. Springs kept the hot anions from pairing. So fast a quench leaves more disorder than a real glass has, and the composition may really crystallise or unmix.", "cell": "Number 6 of 6. One cell's values scatter about the glass's.", "atoms_in_the_cell": {"N": 28, "O": 34, "Si": 38}, "structure": {"method": "A learned potential's quench, last relaxed in r²SCAN+rVV10 by our DFT code.", "cubic_cell_side_angstrom": 10.667, "positions_angstrom": {"N": [[6.03, 9.93, 0.25], [8.67, 4.72, 3.02], [1.9, 1.99, 1.72], [7.34, 3.98, 0.66], [1.28, 1.82, 9.46], [10.51, 4.57, 5.31], [5.25, 5.03, 10.48], [6.99, 6.45, 4.57], [6.31, 1.11, 4.71], [4.64, 3.16, 2.14], [4.61, 10.56, 6.02], [8.46, 2.6, 5.73], [2.92, 5.94, 0.96], [2.1, 7.48, 2.69], [6.25, 3.85, 4.3], [2.95, 2.01, 7.57], [0.81, 5.01, 2.82], [8.17, 6.01, 9.5], [7.72, 0.09, 6.85], [1.9, 10.51, 7.14], [4.08, 0.42, 1.07], [8.4, 10.63, 1.62], [4.43, 6.65, 6.19], [9.11, 8.16, 0.38], [5.71, 2.03, 7.31], [9.78, 2.54, 1.08], [8.42, 8.4, 8.23], [10.49, 1.66, 6.81]], "O": [[4.19, 2.1, 9.94], [8.35, 2.1, 8.38], [0.38, 0.28, 0.93], [1.91, 10.12, 3.11], [6.01, 5.47, 2.34], [6.5, 1.43, 9.98], [10.16, 9.59, 6.6], [1.3, 8.56, 5.11], [4.29, 8.29, 1.29], [3.74, 1.2, 3.55], [7.03, 6.34, 7.17], [2.14, 8.35, 10.52], [3.46, 6.38, 8.88], [0.18, 6.78, 9.62], [4.32, 10.51, 8.76], [9.77, 6.47, 7.12], [10.47, 4.04, 7.64], [10.4, 1.02, 3.3], [9.72, 6.82, 4.25], [3.98, 3.08, 5.21], [1.87, 5.65, 6.88], [6.71, 4.0, 8.62], [5.25, 9.79, 3.2], [10.39, 8.95, 2.78], [1.52, 8.04, 7.74], [8.0, 2.18, 3.01], [0.1, 9.4, 9.31], [3.5, 5.07, 3.6], [4.15, 4.36, 7.49], [8.05, 8.56, 5.48], [9.78, 5.25, 0.73], [2.65, 4.1, 9.74], [8.53, 10.56, 9.69], [7.96, 8.22, 2.84]], "Si": [[10.01, 3.26, 6.21], [0.28, 5.36, 6.79], [8.59, 9.29, 6.79], [1.06, 0.62, 2.42], [1.21, 8.66, 3.47], [6.91, 4.91, 9.93], [9.03, 9.0, 1.89], [4.96, 9.7, 1.58], [3.46, 5.87, 7.31], [4.87, 0.56, 10.2], [1.04, 9.12, 6.6], [2.84, 7.62, 1.15], [9.49, 6.53, 10.51], [4.53, 3.83, 3.83], [8.91, 4.05, 1.41], [10.2, 5.27, 3.76], [0.63, 1.85, 0.43], [2.82, 2.59, 9.28], [8.27, 7.53, 4.26], [7.07, 5.13, 3.52], [8.78, 1.42, 6.97], [5.69, 4.27, 1.28], [3.6, 5.37, 10.18], [6.79, 2.42, 8.6], [8.38, 6.72, 7.96], [6.16, 0.66, 6.34], [2.27, 5.69, 2.61], [7.29, 2.47, 4.45], [9.2, 9.11, 9.59], [3.56, 0.2, 7.36], [6.01, 6.48, 5.95], [9.18, 1.37, 2.25], [7.44, 0.13, 0.18], [1.09, 8.1, 9.32], [4.26, 2.95, 6.78], [1.21, 1.32, 7.74], [3.59, 1.77, 1.99], [4.87, 0.3, 4.26]]}}, "density": {"method": "The volume that VASP's r²SCAN+rVV10 gave after the learned potential's quench.", "known_error": "It was 4% from the measured density (root mean square) in 45 oxide glasses and dense films.", "g_per_cm3": 2.74}, "thermal_conductivity": {"method": "Calculated by the harmonic theory of Allen and Feldman, in r²SCAN+rVV10 without spin, by our plane-wave PAW DFT code. That relaxed the cell's atoms again at its volume, to 0.003 eV/Å, and found its force constants by perturbation theory, at 500 eV and Γ. They were interpolated to 4×4×4 wavevectors, with the long-ranged forces of the Born charges. A mode's diffusivity sums its couplings to the others by the heat flux, and we gave that sum's delta function a Gaussian's standard deviation of 1.7 meV, which is four spacings of the lower half of the modes. The modes have Bose–Einstein statistics, and the structure is frozen at every temperature. Anharmonicity, the long free paths of sound waves, any electrons' heat and a film's interfaces are left out.", "known_error": "It usually reads low, and it failed its check on films. For about 55 bulk oxide glasses at room temperature, it gave a median 0.8 of the measured value, and 0.65 to 1.1 for eight in ten. About a quarter of those were measured as diffusivities, which we multiplied by our own heat capacities. For 19 oxide and nitride films the median was 0.8 too, but that range was 0.5 to 1.6, and it predicted the changes between one laboratory's films no better than assuming none. In–Zn and In–Ga–Zn oxides read 0.45 to 0.75, and no oxide of Hf or Zr could be checked. Other temperatures are nearly unchecked, and the cold values can be much lower still, as Si₃N₄'s was at 100 K.", "cautions": ["Some of these results are doubtful; see the notes after them."], "at_300_k_w_per_m_k": 1.17, "along_x_y_and_z_at_300_k_w_per_m_k": [1.24, 0.999, 1.26], "by_temperature_w_per_m_k": {"100 K": 0.456, "150 K": 0.711, "200 K": 0.906, "250 K": 1.05, "300 K": 1.17, "400 K": 1.32, "500 K": 1.42, "600 K": 1.48}, "notes_on_the_results": {"cautions": ["In this cell, halving or doubling the Gaussian changes the value at 100 K by 10%."]}}, "dielectric_response": {"method": "Perturbation theory in r²SCAN+rVV10 by our DFT code, on a shifted 2×2×2 mesh, with the ions' part from the harmonic modes at Γ. One soft mode can dominate that part in a cell.", "known_error": "These weren't themselves checked against measurements. In 356 oxide cells both constants were a median 2% above those of a method in VASP, whose static constant erred by about 25% against measured oxides. That one was 1.6 to 1.8 times too high for five of nine films with much La or Zr, and only 0.4 to 0.6 of the four highest measured constants, those of Nb₂O₅, SrTa₂O₆, LaLuO₃ and a bismuth borate.", "electronic_dielectric_constant": 3.05, "static_dielectric_constant": 5.93, "mean_born_charges_e": {"N": -2.17, "O": -1.83, "Si": 3.24}}, "run_times": ["r²SCAN+rVV10 relaxation, perturbation theory with a field and Allen–Feldman sums in our DFT code (100 atoms): 318 s on 16 vCPUs (AMD EPYC)."]}